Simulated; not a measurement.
{"formula": "PbO", "space_group": "Pbcm", "property": "relaxed structure and formation energy", "method": {"name": "r²SCAN+rVV10", "program": "dft", "known_error": "On layered crystals in our tests, it missed measured formation enthalpies by 0.08 eV per atom and volumes by 1.9% on average. Its competing phases and elements may have used one too. Put on one zero, their energies agreed within 0.13 meV per atom in nine of ten, but about one magnetic run in fifty ended in another state."}, "notes": ["The values with spin–orbit coupling rest on a further run, with no atom moved. All the others leave it out. In our tests on four compounds of Pb, formation energies lay 0.12 eV per atom below measured enthalpies on average without the coupling, and 0.03 below with it.", "The hull is built from a list of measured and predicted phases of these elements, in the same method. Most of those were relaxed by a learned potential and then loosely by DFT, which in a few left the potential's cell as it was.", "Without spin–orbit coupling, which lowers free atoms of Tl, Pb, Bi and Po, the cohesive energy is too high.", "The crystal's relaxation began in space group Pca2_1 with 8 atoms in the primitive cell, and ended within 0.03 Å of the higher symmetry of space group Pbcm.", "The formation energy is relative to fcc Pb and O₂ molecules.", "The gap in r²SCAN+rVV10 is typically 20 to 30% too narrow, by our tests.", "With spin–orbit coupling a gap in r²SCAN+rVV10 is usually too narrow, so it needn't be nearer the real one than the gap without."], "structure": {"cell": {"a": 5.93, "b": 5.508, "c": 4.706}, "sites": [["Pb", "4d", 0.2298, 0.0109, 0.25], ["O", "4d", 0.1329, 0.407, 0.25]], "relaxed_in": "r²SCAN+rVV10", "before_relaxation": {"source": "a calculated one from the Materials Project", "space_group": "Pca2_1", "cell": {"a": 5.791, "b": 5.955, "c": 5.452}, "sites": [["Pb", "4a", 0.0259, 0.2214, 0], ["O", "4a", 0.1157, 0.1155, 0.3854]]}}, "values": {"formation_energy_eV_per_atom": -1.267, "energy_above_hull_meV_per_atom": 0, "cohesive_energy_eV_per_atom": 4.24, "band_gap_eV": 2.43, "gap_is_direct": false, "least_direct_gap_eV": 2.7, "density_g_per_cm3": 9.64, "volume_Å3_per_atom": 19.22, "magnetic_order": "none", "formation_energy_with_spin_orbit_eV_per_atom": -1.15, "band_gap_with_spin_orbit_eV": 2.31, "least_direct_gap_with_spin_orbit_eV": 2.61, "dimensions_of_bonding": 2, "is_polar": false, "nearest_neighbours_Å": {"Pb–O": 2.23}, "neighbours": {"Pb": "4 O (1 at 2.23, 1 at 2.26 and 2 at 2.46 Å) [PbO₄, all to one side, with angles of 76, 80, 90 and 145°]", "O": "4 Pb (1 at 2.23, 1 at 2.26 and 2 at 2.46 Å)"}, "shortest_distances_of_other_pairs_Å": {"Pb–Pb": 3.53}, "lowest_mixture_of_other_formulas": [{"formula": "Pb5O6", "space_group": "P2_1/c", "share_of_atoms": 0.917, "formation_energy_eV_per_atom": -1.172, "structure_is_by_analogy": true}, {"formula": "Pb", "share_of_atoms": 0.083}], "energy_above_that_mixture_meV_per_atom": -193}, "measured": ["Measured at an unlisted temperature: a = 5.893 Å, b = 5.490 Å and c = 4.753 Å (Hill, Acta Crystallographica C, 1985; COD 9007710). The relaxed volume is the same. In the measured cell, the relaxed fractional coordinates put every atom within 0.02 Å of its measured place.", "The measured enthalpy of formation is −1.126 eV per atom, at 298 K, taken here to be of the form with space group Pbcm (quoted on the web site sci.rmutp.ac.th).", "The measured band gap is 2.7 eV, at an unstated temperature, taken here to be of the form with space group Pbcm (quoted by Perry and Wilkinson, Applied Physics A, 2007).", "The measured melting point is 1159 K, from several earlier measurements (assessed by Risold et al., Journal of Phase Equilibria, 1998).", "The measured standard entropy is 34.35 J/(K·mol of atoms), at 298.15 K (quoted by the CRC Handbook of Chemistry and Physics, 2000).", "The measured refractive index is 2.61, the mean of three principal indices, in visible light (quoted on the web site webmineral.com).", "The measured span of the chemical-shift tensor of its Pb atoms is 3917 ppm, by solid-state NMR (quoted by Alkan and Dybowski, 2015).", "A measured enthalpy of formation is usually for about 298 K, and from the elements in their standard states. It includes zero-point motion and the heat that the compound and its elements take up from 0 K, which a calculated formation energy leaves out.", "A measured gap includes the effects of vibrations and of spin–orbit coupling, which usually narrow it, and an optical one is lower again by the exciton's binding. Where the gap is indirect, a value that isn't said to be direct or indirect may be the lowest direct gap.", "Measured: band gap 2.8 eV (massicot (β), approximate value).", "Measured: band gap 2.8 eV (massicot).", "Measured: cohesive energy 3.4134 eV per atom (yellow, 0 K).", "Measured: density 9640 kg/m³ (yellow, 298 K).", "Measured: density 9.64 g/cm³ (yellow, orthorhombic (massicot), 303 K, X-ray).", "Measured: density 9520 kg/m³ (massicot, β).", "Measured: formation enthalpy -217.3 kJ/mol (at 298 K).", "Measured: formation enthalpy -52.07 kcal/mol (yellow, I).", "Measured on PbO (P4/nmm): smallest direct gap 2.84 eV (300 K, optical absorption).", "Measured: volume 19.22 Å³/atom (diffraction).", "Measured: volume 19.30 Å³/atom (diffraction).", "Measured: volume 19.08 Å³/atom (diffraction)."], "notes_on_the_results": {"notes": ["DFT reaches this structure both by itself and after a learned potential has taken the relaxation's first steps. No distortion of lower symmetry was looked for, except any that an order of spins or orbitals brings, so the crystal may be unstable against one.", "Through its 4 O, Pb shares edges with 4 Pb, and corners with 4 Pb (Pb–O–Pb 120 to 145°).", "The strongest bonds, judged by their lengths, form layers, and the shortest contact between those is Pb–O at 3.82 Å.", "Another structure of this formula, a measured one (COD 9012701) in space group P4/nmm, lies 4 meV per atom below the crystal, which counts as a tie, and its volume is about 3% larger.", "The relaxed crystal is itself among the listed phases, one from the Materials Project, and the Materials Project or the COD lists a sample in its space group.", "No moments survive from a start with parallel spins.", "The band gap is indirect, from Γ to a point near k = (0.49, 0.44, 0.37). The least direct gap lies at a point near k = (0.5, 0.43, 0.36). Here k is in the reciprocal axes of the conventional cell."]}, "run_times": {"relaxation_and_ground_state": ["r²SCAN+rVV10 single point, 3 runs (8 atoms): from 5 s to 10 s (both of those: 54 k-points, spin-polarised) on 4 vCPUs, summing to 21 s.", "r²SCAN+rVV10 relaxation, 5 runs (8 atoms): from 8 s (54 k-points, 8 steps) to 21 s (72 k-points, 5 steps) on 4 vCPUs, summing to 59 s.", "r²SCAN+rVV10 single point with band energies, 4 runs (8 atoms, 72 k-points): from 8 s (bands at 15 k-points) to 18 s (bands at 91 k-points) on 4 vCPUs (AMD EPYC), summing to 52 s.", "r²SCAN+rVV10+SOC single point with band energies, 2 runs (8 atoms, 48 k-points): 7 s (with a search for the band edges over many further k-points) and 10 s (bands at 16 k-points) on 16 vCPUs.", "Together these used 13 vCPU-minutes."]}}